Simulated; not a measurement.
{"series": "Loss of NEtMe from MMe3(NEtMe) as a radical, in the gas", "what_changes": "the central atom, M", "about": "These values are gathered from the members' own records, and the series may have further members that aren't given here. A pair of members is compared in the methods that have both. The methods disagree on it if two put it in opposite orders, each by more than any stated margin, and it's otherwise too close to tell if one is within that margin. Signs are counted likewise. A percentage is null where the mean size is within the margin. Agreement between methods doesn't show that they're right.", "quantities": [{"quantity": "the reaction's enthalpy at 298 K, in kJ/mol", "methods_and_checks": ["Single points, in Gaussian bases, on PBE0-D3(BJ) structures, with shared vibrational and spin–orbit terms. CCSD(T) is in a triple-zeta basis, with MP2's correction to quadruple zeta. A member may never have been made. The check that follows covers only the members that are marked as within it. On 36 measured main-group bond enthalpies (nearly all to H, halogens or alkyls, and none of them to Ga or In), ωB97M-V is off by a mean of 10 kJ/mol (3.1%), and passes the marks that were set beforehand."], "members": [{"member": "SiMe3(NEtMe)", "ωB97M-V": 400.8, "PBE0-D3(BJ)": 371.4, "r²SCAN-D4": 357.3, "ωB97M(2)": 401.2, "CCSD(T)": 397.7}, {"member": "GeMe3(NEtMe)", "ωB97M-V": 311.4, "PBE0-D3(BJ)": 297.3, "r²SCAN-D4": 282.7, "ωB97M(2)": 321.9, "CCSD(T)": 322.5}, {"member": "SnMe3(NEtMe)", "ωB97M-V": 263.8, "PBE0-D3(BJ)": 249.0, "r²SCAN-D4": 234.8, "ωB97M(2)": 272.5, "CCSD(T)": 273.1}], "agreement": {"margin": 4.0, "all methods": {"on_each_member's_sign": {"agree": 3, "disagree": 0}, "on_each_pair's_order": {"agree": 3, "disagree": 0}}, "PBE0-D3(BJ) against ωB97M-V": {"on_each_member's_sign": {"agree": 3, "disagree": 0}, "on_each_pair's_order": {"agree": 3, "disagree": 0}, "mean_difference": -19.4, "mean_absolute_difference_as_percent_of_the_mean_size": 6.0, "mean_absolute_difference_in_changes_between_members_as_percent_of_their_mean_size": 11.2}, "r²SCAN-D4 against ωB97M-V": {"on_each_member's_sign": {"agree": 3, "disagree": 0}, "on_each_pair's_order": {"agree": 3, "disagree": 0}, "mean_difference": -33.7, "mean_absolute_difference_as_percent_of_the_mean_size": 10.4, "mean_absolute_difference_in_changes_between_members_as_percent_of_their_mean_size": 10.8}, "ωB97M(2) against ωB97M-V": {"on_each_member's_sign": {"agree": 3, "disagree": 0}, "on_each_pair's_order": {"agree": 3, "disagree": 0}, "mean_difference": 6.53, "mean_absolute_difference_as_percent_of_the_mean_size": 2.0, "mean_absolute_difference_in_changes_between_members_as_percent_of_their_mean_size": 7.4}, "CCSD(T) against ωB97M-V": {"on_each_member's_sign": {"agree": 3, "disagree": 0}, "on_each_pair's_order": {"agree": 3, "disagree": 0}, "mean_difference": 5.77, "mean_absolute_difference_as_percent_of_the_mean_size": 2.4, "mean_absolute_difference_in_changes_between_members_as_percent_of_their_mean_size": 10.4}}}, {"quantity": "the length of the bond that breaks, in Å", "methods_and_checks": ["Relaxed in PBE0-D3(BJ), in the DFT code. On 33 measured gas-phase bond lengths, PBE0-D3(BJ) is off by a mean of 0.009 Å (0.5%), and passes the marks that were set beforehand."], "members": [{"member": "SiMe3(NEtMe)", "PBE0-D3(BJ)": 1.733}, {"member": "GeMe3(NEtMe)", "PBE0-D3(BJ)": 1.849}, {"member": "SnMe3(NEtMe)", "PBE0-D3(BJ)": 2.056}]}]}